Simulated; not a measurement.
{"formula": "CsAlO2", "space_group": "Fd-3m", "property": "dielectric response", "method": {"name": "r²SCAN perturbation theory, at 0 K", "program": "dft", "known_error": "In our tests against measurements, in r²SCAN, electronic permittivities of main-group and closed-shell compounds were typically 4% too high (65 crystals), and static ones under 20 were 4% off (85, mostly measured at room temperature)."}, "notes": ["The indices and the reflectance, at normal incidence, hold well below the gap and above the vibrations, and the polarisability is by Clausius and Mossotti's relation.", "Tensors have x along a and y in the plane of a and b, and a Born tensor is that of the atom at its site's listed position, with a row for each direction of the field.", "The listed frequencies are harmonic, at Γ and transverse, with each degenerate set given once. Stability away from Γ wasn't calculated.", "The remaining notes are on the crystal's structure and ground state.", "The gap in r²SCAN is typically 20 to 30% too narrow, by our tests."], "structure": {"origin_choice": 2, "cell": {"a": 8.126}, "sites": [["Cs", "8a", 0.125, 0.125, 0.125], ["Al", "8b", 0.375, 0.375, 0.375], ["O", "16d", 0.5, 0.5, 0.5]], "relaxed_in": "r²SCAN", "starting_structure": "a measured one from the Crystallography Open Database"}, "values": {"static_permittivity": 11.3, "electronic_permittivity": 3.08, "ionic_permittivity": 8.18, "refractive_index": 1.75, "principal_refractive_indices": [1.754, 1.754, 1.754], "birefringence": 0.0, "reflectance_below_the_gap": 0.075, "electronic_polarisability_Å3_per_formula_unit": 6.55, "static_permittivity_tensor": [[11.3, 0, 0], [0, 11.3, 0], [0, 0, 11.3]], "electronic_permittivity_tensor": [[3.08, 0, 0], [0, 3.08, 0], [0, 0, 3.08]], "born_charges_e": [{"site": "Cs", "mean": 1.38}, {"site": "Al", "mean": 2.6}, {"site": "O", "mean": -1.99, "tensor": [[-1.99, -0.32, -0.32], [-0.32, -1.99, -0.32], [-0.32, -0.32, -1.99]]}], "infrared_active_frequencies_cm-1": [89, 391, 855], "permittivity_that_each_adds": [6.49, 1.23, 0.46], "other_optical_frequencies_cm-1": [71, 101, 314, 568, 902], "highest_polar_longitudinal_frequency_cm-1": 924}, "ground_state": {"method": "r²SCAN", "program": "dft", "energy_above_hull_meV_per_atom": 0, "magnetic_order": "none"}, "notes_on_the_results": {"notes": ["Of the 8.18 that the ions add to the mean permittivity, 6.49 comes from the vibration at 89 cm⁻¹ (kinetic energy 43% O, 30% Cs and 26% Al) and 1.23 from that at 391 cm⁻¹ (64% O and 36% Al). The polar vibrations' mean frequency, weighted by what each adds and taken over inverse squares, is 99 cm⁻¹.", "The lowest optical vibration's kinetic energy is 100% O, and the highest one's 100% O.", "The structure's symmetry forbids piezoelectricity."]}, "run_times": {"this_property": ["r²SCAN DFPT Γ-point phonons, permittivity and Born charges with their ground state (8 atoms, 4×4×4 k-mesh, further k-points of its own for the field's response): 41 s on 4 vCPUs (Intel Xeon Platinum 8259CL)."]}}